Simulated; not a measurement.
{"formula": "Sr2MgSb2", "space_group": "Cmc2_1", "property": "lattice thermal conductivity", "of": {"temperature_K": 300}, "method": {"name": "the phonons' Boltzmann equation with three-phonon, four-phonon and isotope scattering, and wave-like tunnelling between branches, on forces from r²SCAN+rVV10", "program": "The DFT code, phono3py 4.13 and FourPhonon 1.3, with our own scripts for the force constants", "known_error": "In our test of r²SCAN near 300 K on 44 crystals that are bonded in three dimensions, it lay typically 13% above single crystals' measured values and 50% above polycrystals', and one in ten was off by a factor of 2."}, "notes": ["The crystal is taken as perfectly ordered, and any mixing of its elements on one kind of site, as in a solid solution, would usually lower the conductivity, and greatly if their masses differ widely.", "The conductivity is a mean over directions, for the perfect lattice as it is at 0 K, whether or not that survives to this temperature.", "The force constants were fitted to the forces in 142 randomly displaced supercells, with Born charges found by perturbation theory with r²SCAN.", "The strongest bonds set the cubic forces' share, which says little of a loosely held atom.", "The carriers' medians are weighted by the heat that each mode carries, and that of the free path needn't be the product of the other two. These medians follow whichever modes still carry the heat, so more scattering can raise them.", "Branches are counted from the lowest at each wavevector.", "The phonons' mesh has 810 wavevectors, and a listed mode's share of the heat is that of all its equivalent wavevectors together. The modes nearest Γ also stand for the longer waves that the mesh misses, so their shares, and those of the lowest frequencies, depend on the mesh.", "Tunnelling between branches is in the conductivity, and is left out of the shares of the heat and of the medians.", "An element's sites are numbered in the order in which the structure lists them.", "Wavevectors q are in the reciprocal axes of the conventional cell. After ≡ comes the shortest equivalent one.", "The values leave out spin–orbit coupling.", "The remaining notes are on the crystal's structure and ground state.", "Without spin–orbit coupling, a narrow gap in r²SCAN+rVV10 of a compound of Sb, Te, Hg or Tl can be too wide as well as too narrow.", "With spin–orbit coupling a gap in r²SCAN+rVV10 is usually too narrow, so it needn't be nearer the real one than the gap without."], "structure": {"cell": {"a": 4.766, "b": 17.834, "c": 7.938}, "sites": [["Sr", "4a", 0, 0.0293, 0], ["Sr", "4a", 0, 0.2027, 0.3264], ["Mg", "4a", 0, 0.4051, 0.1545], ["Sb", "4a", 0, 0.1713, 0.7423], ["Sb", "4a", 0, 0.4364, 0.7891]], "relaxed_in": "r²SCAN+rVV10", "starting_structure": "a calculated one, made by putting other elements into a structure from the Materials Project or the Crystallography Open Database and relaxing it with the learned potential PET-OMat"}, "values": {"conductivity_W_per_m_K": 2.1, "conductivity_by_axis_W_per_m_K": {"a": 2.6, "b": 1.6, "c": 2.0}, "isotopically_pure_conductivity_W_per_m_K": 2.1, "conductivity_in_100_nm_grains_W_per_m_K": 1.5, "conductivity_by_axis_within_one_100_nm_grain_W_per_m_K": {"a": 1.9, "b": 1.0, "c": 1.6}, "frequency_below_which_heat_is_carried_in_100_nm_grains_cm-1": {"50%": 47, "90%": 96}, "percent_of_heat_by_the_lowest_three_branches_in_100_nm_grains": 61, "lattice_thermal_diffusivity_mm2_per_s": 1.7, "isochoric_heat_capacity_MJ_per_m3_K": 1.18, "heat_carriers": {"median_free_path_nm": 22, "median_speed_km_per_s": 1.8, "median_lifetime_ps": 11, "percent_of_heat_capacity_that_carries_half_the_heat": 1.5}, "frequency_below_which_heat_is_carried_cm-1": {"50%": 37, "90%": 90}, "percent_of_heat_by_frequency_cm-1": {"0 to 20": 19, "20 to 40": 35, "40 to 60": 19, "60 to 80": 12, "80 to 100": 8, "100 to 120": 3, "over 120": 3}, "percent_of_heat_by_branch": {"1": 25, "2": 21, "3": 25, "4": 4, "5": 4, "6": 4, "7 to 30": 17}, "modes_that_carry_the_most_heat": [{"branch": 3, "at": "q = (1/15, 0, 0)", "equivalent_wavevectors": 2, "frequency_cm-1": 20, "speed_km_per_s": 4.2, "lifetime_ps": 72, "percent_of_heat": 3.1}, {"branch": 3, "at": "q = (0, 1/3, 1/9)", "equivalent_wavevectors": 4, "frequency_cm-1": 28, "speed_km_per_s": 3.4, "lifetime_ps": 38, "percent_of_heat": 2.3}, {"branch": 2, "at": "q = (1/15, 1/3, 1/9)", "equivalent_wavevectors": 8, "frequency_cm-1": 20, "speed_km_per_s": 2.2, "lifetime_ps": 50, "percent_of_heat": 2.1}, {"branch": 3, "at": "q = (0, 0, 1/9)", "equivalent_wavevectors": 2, "frequency_cm-1": 14, "speed_km_per_s": 2.8, "lifetime_ps": 110, "percent_of_heat": 2.0}, {"branch": 3, "at": "q = (0, 1/3, 0)", "equivalent_wavevectors": 2, "frequency_cm-1": 23, "speed_km_per_s": 3.6, "lifetime_ps": 42, "percent_of_heat": 1.9}, {"branch": 3, "at": "q = (1/15, 0, 1/9)", "equivalent_wavevectors": 4, "frequency_cm-1": 27, "speed_km_per_s": 4.0, "lifetime_ps": 26, "percent_of_heat": 1.9}, {"branch": 1, "at": "q = (1/15, 0, 1/9)", "equivalent_wavevectors": 4, "frequency_cm-1": 12, "speed_km_per_s": 1.8, "lifetime_ps": 130, "percent_of_heat": 1.9}, {"branch": 3, "at": "q = (1/15, 1/3, 1/9)", "equivalent_wavevectors": 8, "frequency_cm-1": 36, "speed_km_per_s": 3.8, "lifetime_ps": 12, "percent_of_heat": 1.6}], "heat_capacity_weighted_anharmonic_linewidth_percent_of_frequency": 1.5, "cubic_forces_at_classical_thermal_displacements_percent_of_harmonic": 18, "four_phonon_percent_of_heat_carrying_phonons_scattering": 6, "tunnelling_percent_of_conductivity": 5}, "ground_state": {"method": "r²SCAN+rVV10", "program": "dft", "energy_above_hull_meV_per_atom": 0, "magnetic_order": "none"}, "notes_on_the_results": {"notes": ["The conductivity would be 7% higher without four-phonon scattering, and 1% lower in the relaxation-time approximation.", "Our own correction for the longest sound waves, which phono3py's mesh samples poorly, gives 10% of the conductivity.", "The grains' walls are taken to scatter every phonon. The conductivity in grains includes 0.10 W/(m K) of tunnelling, which was calculated again with the walls' scattering added to the modes' widths. The values by axis within one grain include tunnelling.", "Tunnelling isn't calculated again for the mean values without four-phonon scattering and with one isotope of each element, but is held at 0.10 W/(m K).", "By the fitted force constants, the lowest optical mode at Γ is 61 cm⁻¹, moving the atoms mostly along b, with 67% of its kinetic energy on Sb (34% on Sb1 and 33% on Sb2) and 31% on Sr (18% on Sr2 and 13% on Sr1); and the lowest mode of the waves that double the cell, at q = (1, 0, 1/2) ≡ (0, 1, 1/2), is 24 cm⁻¹, with 49% of its kinetic energy on Sr (36% on Sr2 and 13% on Sr1) and 48% on Sb (37% on Sb1 and 11% on Sb2). Under 40 cm⁻¹ the fit can be off by tens of cm⁻¹, and can hide a weak instability. A mode can be low because its atoms are heavy, so these shares needn't show which atom is held most loosely.", "A separate calculation of its harmonic spectrum, by frozen waves, found no imaginary mode at its own wavevectors."]}, "run_times": {"this_property": ["Drawing of randomly displaced supercells: 2 s on 4 vCPUs (AMD EPYC).", "r²SCAN+rVV10 single point, 146 runs: from 7 s (40 atoms, 4 k-points) to 27 s (50 atoms, 8 k-points) on 16 vCPUs, summing to 31 min.", "r²SCAN DFPT permittivity and Born charges with their ground state (10 atoms, 80 k-points, 270-point k-mesh for the density and further k-points of its own for the field's response): 58 s on 16 vCPUs (AMD EPYC).", "phono3py and FourPhonon, phonon Boltzmann transport with three-phonon scattering and randomly sampled four-phonon processes, after a fit of force constants to given forces (10 atoms, 810 three-phonon q-points): 3.8 min on 16 vCPUs (AMD EPYC).", "Together these used 9.7 vCPU-hours."]}}